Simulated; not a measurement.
{"formula": "La2Ni3PtGa4", "space_group": "P-4m2", "property": "magnetic ground state among collinear orders", "method": {"name": "r²SCAN", "program": "dft", "known_error": "On metals of V to Ni other than oxides and halides in our tests, it told rightly whether a magnet has a net moment or is an antiferromagnet in 82 of 96, made strong magnets' net moments 14% too large on average, and gave moments to 13 of 22 that have no magnetic order. Its competing phases and elements may have used any of our builds. Put on one zero, their energies agreed within 0.13 meV per atom in nine of ten, but about one magnetic run in fifty ended in another state."}, "notes": ["The moments are spins alone, and a site's is that within a sphere whose radius is about 0.4 of its atom's shortest bond.", "A label such as Ni1 counts that element's sites, in the structure's order.", "The values with spin–orbit coupling rest on a further run, with no atom moved and the spins started along c. All the others leave it out.", "Plain r²SCAN's moments in the antiferromagnetic metals that we tested were about right where the measured ones are large, but 1 to 2 μB too high where those are about 2 μB or less. Plain r²SCAN also gives moments, small or large, to many metals that have no magnetic order."], "caution": "Some of these results are doubtful; see the notes after them.", "structure": {"cell": {"a": 4.207, "c": 10.082}, "sites": [["La", "2g", 0, 0.5, 0.2552], ["Ni", "1a", 0, 0, 0], ["Ni", "2g", 0, 0.5, 0.6261], ["Pt", "1b", 0.5, 0.5, 0], ["Ga", "1c", 0.5, 0.5, 0.5], ["Ga", "1d", 0, 0, 0.5], ["Ga", "2g", 0, 0.5, 0.8664]], "relaxed_in": "r²SCAN", "starting_structure": "a calculated one from the Alexandria database"}, "values": {"magnetic_order": "antiferromagnetic", "kind_of_order_is_decided_in_this_method": false, "net_moment_μB_per_formula_unit": 0.0, "site_moments_μB": {"Ni1": [0.47, -0.47]}, "with_spin_orbit": {"sizes_of_spin_moments_μB": {"Ni": {"from": 0.0, "to": 0.47}}}, "without_it_on_the_same_k_points": {"sizes_of_spin_moments_μB": {"Ni": {"from": 0.0, "to": 0.47}}}, "list_of_orders": [{"order": "parallel spins", "energy_meV_per_magnetic_atom": 0}, {"order": "spins opposed in all of the Ni1–Ni1 pairs at 4.20 Å and none at 10.12 Å", "energy_meV_per_magnetic_atom": 0.3}, {"order": "the ground state's order (spins opposed in all of the Ni1–Ni1 pairs at 4.20 Å and all at 10.12 Å)", "energy_meV_per_magnetic_atom": 2.6}, {"order": "spins opposed in none of the Ni1–Ni1 pairs at 4.20 Å and all at 10.12 Å", "energy_meV_per_magnetic_atom": 3.0}]}, "ground_state": {"method": "r²SCAN", "program": "dft", "energy_above_hull_meV_per_atom": 32}, "notes_on_the_results": {"notes": ["By their coarse meshes of k-points, the list's energies can be several meV off.", "The magnetic order is undecided, since the lowest states are too close to rank with confidence. One of them has a net moment of 0.5 μB per formula unit, and the values are for another. Spins are opposed in all of the Ni1–Ni1 pairs at 4.21 Å and in none at 5.95 Å. The spins form alternating (111) layers, 2.9 Å apart. DFT often gives a metal weak moments that the real one lacks, so this one's may not be real.", "This is the lowest state found from eight collinear starts. The list's distances and energies, per magnetic atom, are from rougher runs with fewer k-points, on the structure relaxed from parallel spins. With the two compared states relaxed and with the full k-points, this state lies 0.7 meV per magnetic atom below parallel spins. The list leaves out the state without moments, which lies at +21. The atoms that count as magnetic here are 1/3 of the Ni."]}}